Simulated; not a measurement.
{"formula": "WO3", "space_group": "P2_1/c", "property": "point defect", "of": {"defect": "Cl on O's site", "site": ["O", "4e", 0.2482, 0.1849, 0.4941]}, "method": {"name": "HSE06 supercell at one k-point, with the atoms relaxed from where r²SCAN left them after a search in PBEsol, and corrected for its size, with r²SCAN's changes of energy in a larger supercell of 160 atoms", "program": "VASP 6.6.1, with our DFT code for the band gap and the permittivities, and pydefect 0.10.1 for the correction", "known_error": "Twenty donors' levels were 0.13 eV from measured ones on average, but the eight deeper than 0.1 eV were 0.3 off and the worst 1.2; those tests had no larger supercell and no relaxation in the hybrid."}, "notes": ["Only the nearest neighbours are listed, so longer bonds may be left out. An element's sites are numbered in the order in which the structure lists them.", "In such a compound of W, HSE06's gap may be too wide as well as too narrow, and the levels' depths err with it.", "The remaining notes are on the crystal's structure and ground state.", "The gap in r²SCAN is typically 20 to 30% too narrow, by our tests."], "caution": "Some of these results are doubtful; see the notes after them.", "values": {"host_band_gap_eV": 3.08, "stable_charges": [1, 0], "transition_levels": [{"charges": "+1/0", "above_valence_band_eV": null, "below_conduction_band_eV": null}]}, "structure": {"cell": {"a": 5.285, "b": 5.193, "c": 7.742, "beta": 91.37}, "sites": [["W", "4e", 0.2458, 0.2351, 0.2139], ["O", "4e", 0.0395, 0.5372, 0.2827], ["O", "4e", 0.2482, 0.1849, 0.4941], ["O", "4e", 0.4687, 0.5315, 0.7173]], "relaxed_in": "r²SCAN", "starting_structure": "a calculated one from the Materials Project"}, "ground_state": {"method": "r²SCAN", "program": "our DFT code", "energy_above_hull_meV_per_atom": 0, "magnetic_order": "none"}, "notes_on_the_results": {"notes": ["Charges from +1 to −1 were calculated, in a supercell of 64 atoms whose images lie 10.4 Å apart. There, at one mean-value k-point, away from Γ, VASP relaxed 25 defect structures with PBEsol, and then, with r²SCAN, the best at each charge that the defect held. A relaxation stops, often at its first step in the second functional, once it is predicted to gain under 4 meV more in the first or 8 meV in the second, and that gain is counted. One that runs out of steps may have up to 50 meV left. The size correction (after Kumagai and Oba) uses a static permittivity of 10 to 60 by axis. Each of three sites of O had its own search through the charges. The numbers here are for the site O2, on which the defect costs least in r²SCAN, to within 0.05 eV, at a charge of +1.", "VASP then relaxed the perfect cell and two of the defect's structures in HSE06, on the same lattice. The perfect cell's atoms moved by up to 0.06 Å, which gained 0.16 eV, and the defect's structures were given the same moves beforehand. The valence-band top is the perfect cell's highest level, moved by r²SCAN's step from its k-point to the true top. The gap of 3.08 eV is HSE06's by our DFT code on r²SCAN's structure, less the 0.01 eV by which relaxing narrowed it at the cell's k-point. These values leave out spin–orbit coupling, which narrows the ground state's gap by 0.02 eV.", "A carrier is widely spread in the hybrid. In so small a cell its exchange with itself and the size correction then make its level too deep, so that isn't settled.", "With r²SCAN, VASP also relaxed the states that are stable or nearly so in a larger supercell, of 160 atoms whose images lie 13.9 Å apart, and corrected them likewise. That changed their energies by +0.21 eV at +1. HSE06 wasn't run in that cell, and its energies at those charges are given the same changes.", "As the Fermi level rises through the gap, the defect's charge goes from +1 to 0. (+1/0) isn't settled, and came out 2.76 eV above the valence-band top and 0.31 eV below the conduction-band bottom. No negative state was found to be stable in the gap.", "Counting from the valence-band top, the study from r²SCAN's energies, in HSE06's gap of 3.09 eV on r²SCAN's structure, has (+1/0) shallow, about 0.016 eV from the conduction-band bottom by a hydrogen-like model.", "At a charge of +1, it has 2 W at 2.35 to 2.54 Å and 4 O at 2.73 to 2.82 Å, where O had 2 W at 1.74 to 2.18 Å and 4 O at 2.69 to 2.76 Å, and lies 0.6 Å off the site. At a charge of 0, with one unpaired electron and 84% of the atoms' spin on eight W, it has 2 W at 2.35 to 2.54 Å and 4 O at 2.73 to 2.79 Å, where O had 2 W at 1.74 to 2.18 Å and 4 O at 2.69 to 2.76 Å, and lies 0.6 Å off the site.", "The defect's own relaxation in HSE06 gained 0.02 eV at +1 and 0.13 eV at 0. At a charge of 0 a carrier has a wide orbital, which in so small a cell gains up to 0.15 eV too much by exchange with itself, so it may be bound that much less.", "The following capture's numbers are only for information, and aren't settled, since its level isn't. At a charge of 0 the defect can capture a hole from the valence-band top, which frees 2.76 eV. The atoms then move, by 3.2 amu^½ Å in mass-weighted distance, and give 0.48 eV to phonons, so the emission peaks at 2.29 eV. Of that relaxation, 0.23 eV is the correction for the cell's size, mostly for the ions' polarisation beyond it. The motion and its forces are only those within the cell. By the forces that set off that motion, the phonons' mean energy is 44 meV, and so the Huang–Rhys factor is 11. That makes the band 0.34 eV wide at half its height in the cold, and 0.41 eV at 300 K. The two states' parabolas cross 2.7 eV up, which is the classical barrier to capture without light. Any error in HSE06's gap passes into these energies.", "The levels on the other sites are only for information, and are from r²SCAN's energies in the first supercell, counted from HSE06's valence-band top. On O1 it costs 0.28 eV more in mid-gap, and has (+1/0) shallow, about 0.016 eV from the conduction-band bottom by a hydrogen-like model. On O3 it costs 0.47 eV more in mid-gap, and has (+1/0) shallow, about 0.016 eV from the conduction-band bottom by a hydrogen-like model."]}, "run_times": {"this_property": ["Our DFT code, r²SCAN single point (16 atoms, 48 k-points): 5 s on 4 vCPUs (AMD EPYC).", "Our DFT code, HSE06 single point with band energies (16 atoms, 48 k-points, bands at 4 k-points): 72 s on 16 vCPUs (Intel Xeon).", "Our DFT code, r²SCAN single point with band energies (16 atoms, 96 k-points, bands at 4 k-points): 7 s on 4 vCPUs (AMD EPYC).", "Our DFT code, r²SCAN DFPT Γ-point phonons, permittivity and Born charges with their ground state (16 atoms, 72 k-points, further k-points of its own for the field's response): 84 s on 16 vCPUs (Intel Xeon).", "pydefect, finite-size charge corrections, 29 runs: 1 to 2 s each on 4 vCPUs (AMD EPYC), summing to 57 s.", "Its runs, timed or not, include those on the perfect crystal, and the semilocal search for the defect's structures."]}}